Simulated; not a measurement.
{"formula": "Y3Ru2Sn7", "space_group": "Cmmm", "property": "Mössbauer parameters", "of": {"nucleus": "99Ru"}, "method": {"name": "r²SCAN", "program": "dft", "known_error": "In our tests its isomer shifts missed 11 measured ones by 0.06 mm/s on average, of a range of 1.9."}, "notes": ["The parameters are for atoms at rest. Velocities are for the γ ray of 89.4 keV. The coupling is eQVzz, for the excited level's tabulated quadrupole moment Q of +231 mb (Stone, IAEA, INDC(NDS)-0833, 2021).", "The isomer shift is against Ru metal, from the density at the nucleus by a straight line that is fitted to the measured shifts of 11 sites. Four of those are complex ions, which we calculated in salts of our own choice. We haven't compared this nucleus's calculated couplings with measured ones.", "Spin–orbit coupling is left out, which can move the gradients at and beside Sn. In our tests it moved some heavy elements' by next to nothing, and Bi's in Bi₂Se₃ by over half."], "caution": "Some of these results are doubtful; see the notes after them.", "values": {"sites": {"Ru": {"isomer_shift_mm_per_s": -0.5, "quadrupole_coupling_mm_per_s": -0.17, "Vzz_1e21_V_per_m2": -2.15, "asymmetry": 0.03, "Vzz_axis": "along b (towards a neighbouring Sn)"}}}, "structure": {"cell": {"a": 4.704, "b": 27.452, "c": 4.514}, "sites": [["Y", "2a", 0, 0, 0], ["Y", "4j", 0, 0.3178, 0.5], ["Ru", "4i", 0, 0.1281, 0], ["Sn", "2c", 0.5, 0, 0.5], ["Sn", "4i", 0, 0.2204, 0], ["Sn", "4i", 0, 0.4116, 0], ["Sn", "4j", 0, 0.0846, 0.5]], "relaxed_in": "r²SCAN", "starting_structure": "a calculated one from the Alexandria database"}, "ground_state": {"method": "r²SCAN", "program": "dft", "energy_above_hull_meV_per_atom": 95, "magnetic_order": "none"}, "notes_on_the_results": {"notes": ["At Ru, a coarser mesh of k-points changes the quadrupole coupling by 0.01 mm/s.", "By Löwdin's projections, Ru's d orbitals hold 7.68 electrons, and dxy + dx²−y² − (dxz + dyz)/2 − dz² is −0.07, with z along the axis of Vzz. These counts move charge from anions to cations, so they compare only between sites with like neighbours, and to about 0.03 electron. A positive imbalance makes Vzz more positive, but uneven p orbitals, which aren't counted, often outweigh it."]}, "run_times": {"this_property": ["r²SCAN single point with electric field gradients, 2 runs (12 atoms): 13 s (324 k-points) and 28 s (630 k-points) on 16 vCPUs (Intel Xeon).", "r²SCAN single point (12 atoms, 324 k-points): 17 s on 16 vCPUs (Intel Xeon).", "Together these used 15 vCPU-minutes."]}}